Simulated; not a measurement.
{"formula": "ZnGaAlTe3Se", "space_group": "P1", "property": "Raman spectrum", "method": {"name": "harmonic modes at Γ, from force constants by displacements in r²SCAN+rVV10, and Born charges and Raman tensors by perturbation theory in r²SCAN, with Placzek's formula for a powder's areas at 532 nm and 300 K, off resonance", "program": "The DFT code, with our own scripts for the modes, their symmetries and their areas", "known_error": "In our tests on 40 insulators, half of 110 measured Raman lines were met within 1.4%, and nine in ten within 7%; the line of largest area was the one that is measured strongest in 8 of 10 crystals (whose spectra we took from memory), and no efficiency was set against a measured one."}, "notes": ["Strongest means of largest area. Widths aren't calculated, and a narrow line may stand taller.", "Only a few kinds of bond are examined in naming a mode's motion, so it may also stretch others.", "Stability away from Γ wasn't calculated.", "The values leave out spin–orbit coupling.", "The remaining notes are on the crystal's structure and ground state.", "The gap in r²SCAN+rVV10 is typically 20 to 30% too narrow, by our tests.", "With spin–orbit coupling a gap in r²SCAN+rVV10 is usually too narrow, so it needn't be nearer the real one than the gap without."], "caution": "Some of these results are doubtful; see the notes after them.", "values": {"lines_allowed_by_symmetry": 18, "strongest_line_cm-1": 116, "strongest_line_percent_of_area": 38, "strongest_line_efficiency_1e-9_per_cm_per_sr": 4300, "total_efficiency_1e-9_per_cm_per_sr": 11000, "lines": [{"frequency_cm-1": 65, "symmetry": "A", "area_percent_of_strongest": 5, "kinetic_energy_and_motion": "Te 60%, Zn 22%"}, {"frequency_cm-1": 68, "symmetry": "A", "area_percent_of_strongest": 6, "kinetic_energy_and_motion": "Te 57%, Zn 20%"}, {"frequency_cm-1": 85, "symmetry": "A", "area_percent_of_strongest": 3, "kinetic_energy_and_motion": "Te 65%, Zn 16%"}, {"frequency_cm-1": 88, "symmetry": "A", "area_percent_of_strongest": 15, "kinetic_energy_and_motion": "Te 62%, Zn 20%"}, {"frequency_cm-1": 93, "symmetry": "A", "area_percent_of_strongest": 9, "kinetic_energy_and_motion": "Te 50%, Se 23%"}, {"frequency_cm-1": 102, "symmetry": "A", "area_percent_of_strongest": 81, "kinetic_energy_and_motion": "Te 72%, Ga 19%"}, {"frequency_cm-1": 116, "symmetry": "A", "area_percent_of_strongest": 100, "kinetic_energy_and_motion": "Se 49%, Te 45%"}, {"frequency_cm-1": 146, "symmetry": "A", "area_percent_of_strongest": 16, "kinetic_energy_and_motion": "Te 72%, Se 20%"}, {"frequency_cm-1": 161, "symmetry": "A", "area_percent_of_strongest": 10, "kinetic_energy_and_motion": "Te 66%, Se 28%"}, {"frequency_cm-1": 170, "symmetry": "A", "area_percent_of_strongest": 4, "kinetic_energy_and_motion": "Zn 62%, Te 32%"}, {"frequency_cm-1": 174, "symmetry": "A", "area_percent_of_strongest": 3, "kinetic_energy_and_motion": "Zn 61%, Te 32%"}, {"frequency_cm-1": 192, "symmetry": "A", "area_percent_of_strongest": 4, "kinetic_energy_and_motion": "Ga 49%, Te 30%"}, {"frequency_cm-1": 197, "symmetry": "A", "area_percent_of_strongest": 6, "kinetic_energy_and_motion": "Zn 41%, Se 27%, Te 17%"}, {"frequency_cm-1": 213, "symmetry": "A", "area_percent_of_strongest": "<1", "kinetic_energy_and_motion": "Ga 71%, Te 28%"}, {"frequency_cm-1": 224, "symmetry": "A", "area_percent_of_strongest": "<1", "kinetic_energy_and_motion": "Ga 57%, Se 38%; stretches Ga–Se"}, {"frequency_cm-1": 303, "symmetry": "A", "area_percent_of_strongest": "<1", "kinetic_energy_and_motion": "Al 87%"}, {"frequency_cm-1": 311, "symmetry": "A", "area_percent_of_strongest": 1, "kinetic_energy_and_motion": "Al 87%"}, {"frequency_cm-1": 342, "symmetry": "A", "area_percent_of_strongest": 2, "kinetic_energy_and_motion": "Al 84%; stretches Al–Se"}], "optical_modes_by_where_symmetry_allows_them": {"Raman and infrared": "18A"}, "mean_electronic_permittivity": 7.74}, "structure": {"cell": {"a": 5.88, "b": 5.888, "c": 7.097, "alpha": 114.34, "beta": 113.47, "gamma": 90.9}, "sites": [["Zn", "1a", 0, 0, 0], ["Ga", "1a", 0.7545, 0.2795, 0.5137], ["Al", "1a", 0.5208, 0.5218, 0.9972], ["Te", "1a", 0.1401, 0.1224, 0.7361], ["Te", "1a", 0.3795, 0.8783, 0.2717], ["Te", "1a", 0.9107, 0.4169, 0.2707], ["Se", "1a", 0.6247, 0.6392, 0.7482]], "relaxed_in": "r²SCAN+rVV10", "starting_structure": "a calculated one from the Open Quantum Materials Database"}, "ground_state": {"method": "r²SCAN+rVV10", "program": "dft", "energy_above_hull_meV_per_atom": 27, "magnetic_order": "none"}, "notes_on_the_results": {"notes": ["The line at 102 cm⁻¹ is 81% as strong as the strongest, so a small error could make them change places.", "In the vibration at 116 cm⁻¹, with the largest move of an atom taken as 0.1 Å, the first-order changes of length include +0.02 Å for Ga–Se (2.45 Å long), +0.02 Å for Zn–Se (2.48 Å long), +0.03 Å for Ga–Te (2.62 to 2.63 Å long) and +0.02 to +0.03 Å for Zn–Te (2.64 to 2.65 Å long).", "For the three strongest lines, the sites with at least 15% of the kinetic energy are: Se (49%) and Te1 (27%) in the A line at 116 cm⁻¹; Te2 (36%), Te3 (34%) and Ga (19%) in the A line at 102 cm⁻¹; Te1 (26%), Te2 (24%), Te3 (21%) and Se (20%) in the A line at 146 cm⁻¹. An element's sites are numbered in the structure's order.", "With a least direct gap of only 2.03 eV in r²SCAN+rVV10, the Raman strengths are rough, and in our test a gap of 1.2 eV gave ZnO the wrong strongest line. They grow fast as a gap narrows, so any error in the gap shows in them, and a laser of 2.33 eV that is near the real gap, or above it, gives other strengths, by resonance.", "Polar modes are given at their transverse frequencies, with only the Raman area that is scattered within about 15 cm⁻¹ of those. Their longitudinal and oblique waves scatter at other frequencies, up to 355 cm⁻¹, and are left out of the lines, the total and the shares."]}, "run_times": {"this_property": ["r²SCAN+rVV10 finite-difference Γ-point phonons with their ground state (7 atoms, 96 k-points): 2.1 min on 16 vCPUs (AMD EPYC).", "r²SCAN DFPT permittivity and Born charges with their ground state (7 atoms, 96 k-points, 180-point k-mesh for the density and further k-points of its own for the field's response): 63 s on 16 vCPUs (AMD EPYC).", "r²SCAN DFPT Raman tensors and χ⁽²⁾ with their ground state (7 atoms, 4×4×4 k-mesh, 384-point k-mesh for the density and further k-points of its own for the field's response): 7.6 min on 16 vCPUs (AMD EPYC).", "Together these used 2.9 vCPU-hours."]}}